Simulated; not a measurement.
{"title": "HF breaking the Si–Si back bond of (*Si)₂(*SiH)SiF, with a second HF as the proton's relay, on Si(100)-(2×1), with one H on each dimer atom", "sort": "cleavage of a back bond", "process": "chemical etching, by neutral molecules or atoms in a vacuum, with no ions, light or solvent", "equation": "(*Si)₂(*SiH)SiF + HF(g) + HF(g) → (*Si)(*SiH)SiF₂ + *SiH + HF(g)", "notation": "A star marks an atom that is bound to the rest of the solid, a dot a dangling bond, and (g) one molecule or atom in the gas.", "surface": "Si(100)-(2×1), with one H on each dimer atom. On the reacting Si atom, F took the place of H.", "molecules": ["HF, hydrogen fluoride"], "series": [{"series": "A molecule breaks one of a surface atom's bonds (the etchant: HF; the surface: Si(100)-(2×1), with one H on each dimer atom; the site: 1; the bond: to *Si (a back bond); the atom's end groups: F; the atom's bonds to the solid: 3)", "what_changes": "the proton's relay", "here": "HF"}, {"series": "A molecule breaks one of a surface atom's bonds (the etchant: HF; the proton's relay: HF; the surface: Si(100)-(2×1), with one H on each dimer atom; the site: 1; the atom's end groups: F; the atom's bonds to the solid: 3; the kind of bond: one to the solid)", "what_changes": "the bond", "here": "to *Si (a back bond)"}, {"series": "A molecule breaks one of a surface atom's bonds (the etchant: HF; the proton's relay: HF; the atom's end groups: F; the atom's bonds to the solid: 3; the kind of bond: one to the solid)", "what_changes": "the surface and its site, and where an atom has unlike bonds the one that breaks", "here": "Si(100)-(2×1), with one H on each dimer atom; site 1; (*Si)₂(*SiH)SiF; bond to *Si (a back bond)"}, {"series": "A molecule breaks one of a surface atom's bonds (the etchant: HF; the proton's relay: HF; the surface: Si(100)-(2×1), with one H on each dimer atom; the site: 1; the atom's end groups at first: F; the kind of bond: one to the solid; the earlier steps' gas: HF)", "what_changes": "the number of earlier steps on that atom, and where an atom has unlike bonds the one that breaks", "here": "0, (*Si)₂(*SiH)SiF, bond to *Si (a back bond)"}], "method": {"slab": "The slab was cut from the bulk crystal, with 7 atomic layers and an H-capped back. The lowest 2 layers and their H are held. For this record DFT relaxed all but the 32 held atoms of the slab's 80 (Si₅₆H₂₃F), in a periodic cell of 10.87 by 10.87 Å at 90° (1.18 nm²) that is 25 Å high.", "dft": "Plane-wave PAW DFT, with a cutoff of 570 eV (around which the plane waves fade out), a 2×2 mesh of k-points shifted from Γ by 0.5 and 0.5 of a step, Gaussian smearing of 0.01 eV and a dipole correction. Each gas is one molecule in a box, at the same cutoff. Structures were converged on r²SCAN+rVV10's own forces, to 0.03 eV/Å unless a doubt says otherwise, by our optimiser, in which a learned potential only chooses the next point. Each energy is then a single point with a search for lower electronic states, magnetic ones included. The values in HSE06-D3(BJ), rev-vdW-DF2, RPBE and ωB97M-V are such single points on r²SCAN+rVV10's structures, and not those methods' own minima or saddles. RPBE has no dispersion term, so can put a state that dispersion binds, as it does a large adsorbed molecule, far too high.", "search": "Paths were searched with the potential PET-MAD (PET-MAD-S 1.6, learned from r²SCAN without spin), with D3(BJ) added. From 2 choices of reacting atoms it relaxed 168 poses with the bonds half made, tried to climb from 18 of them to saddles, and drove the bonds from 16 other starts, and found 19 paths, repeats included. 5 of the lowest paths were then tried in DFT. The record gives one that runs downhill from the gas if there is one, and otherwise the lowest, preferring those without side reactions. Each saddle has a negative curvature in DFT, and was followed down on both sides. A lower path, or another reaction altogether, may exist. Any barrier between the gas and the path's start wasn't searched for in DFT. Beside those counts, a second search from 31 new starts, with another learned potential, offered DFT two further paths. The lowest product was also sought by a second search, from new starts.", "clusters": "A value “on a cluster” is the slab's in ωB97M-V, plus the named method's less ωB97M-V's on H17F3Si9, which is cut from each structure around the reacting atoms, with H on its 12 cut bonds. A gas is its own cluster. Those runs are the DFT code's, all-electron and scalar-relativistic, with the functionals in x2c-TZVPPall with added diffuse functions, and with no counterpoise correction. CCSD(T) is on restricted Hartree–Fock orbitals, with a frozen core and frozen natural orbitals, in x2c-TZVPPall, and MP2 adds the step to x2c-QZVPPall with diffuse functions, without extrapolating. Whatever the cluster leaves out, such as most of a molecule's binding by dispersion, stays the hybrid's. As a test of the cut, the change from r²SCAN+rVV10 to ωB97M-V in the barrier differs by 0.06 eV between cluster and slab, or 4% of that value.", "zero_point_terms": "They are harmonic, from the vibrations of 14 atoms at and around the reacting bonds, with all the others held.", "warnings": "The optimiser's points go through the program's interface for dynamics, which can warn of a trajectory's energy whenever the search jumps to an unrelated structure. A real change of electronic state at a given structure shows against its single point, and is then listed as a doubt."}, "known_errors": ["Where 17 saddles from the same search were set against experiments, mostly for small molecules on silicon and metals, r²SCAN+rVV10's energy from the gas was off by 0.38 eV on average (70% of their mean size), and too low in 16. Against seven measured activation energies of eliminations from silanes, halodisilanes and germanes in the gas, r²SCAN+rVV10 with zero-point terms was off by 0.18 eV on average (8%), and missed our mark on the changes between like reactions (0.28 eV off, or about 100% of their mean size). On those molecules ωB97M-V (7%) and CCSD(T) (5%) met our marks. The highest step of one atom's removal didn't predict the measured activation energies of eight whole etches of Si and SiO₂, and missed our mark. Three of those, all by halogens or their atoms, had a stage for which no path to a stable product was found, and the other five were off by 0.8 eV on average (about 80%).", "In a random 44 steps with a whole barrier, a harder search from another seed moved that by a mean 0.04 eV (3%), and lowered no highest saddle by over 0.05 eV, but in two it found only a barrier 0.3 or 0.5 eV (5 or 48%) higher. Of eight with a partial or stray path, it lowered one by 1.05 eV (75% of those barriers' mean). Of 11 with no barrier, it gave a saddle in one. ", "Energies are electronic ones, extrapolated to no smearing, with no zero-point, thermal or entropy terms and no spin–orbit coupling. They hold for this slab and coverage, and the slab's size wasn't varied for this case."], "doubts": ["This is the flat monohydride, whereas a wafer that was last cleaned in HF is rougher and richer in H."], "reacting_bonds": {"mechanism_searched": "The reacting Si atom gains F, and the Si atom from which it parts gains H. The proton goes by way of a second HF, which takes it and gives up one of its own.", "site_and_mechanism": "by a relay", "bonds_to_form": ["Si49–F81", "F83–H82", "Si48–H84"], "bonds_to_break": ["F81–H82", "F83–H84", "Si49–Si48"]}, "outcome": "Two saddles were found on the path. On its path the second molecule reacts by itself, and relays no proton, and the first only takes its place afterwards.", "values": [{"quantity": "barrier", "definition": "The energy of saddle 1 less that of the path's start. It's the path's largest rise from a minimum to a later saddle.", "eV": {"r²SCAN+rVV10": 1.32, "CCSD(T) on a cluster": 1.65, "HSE06-D3(BJ)": 1.57, "rev-vdW-DF2": 1.25, "RPBE": 1.64, "ωB97M-V": 1.49}, "agreement": "The slab's 4 methods with dispersion span 0.32 eV, or 24% of r²SCAN+rVV10's value.", "zero_point_term_to_add_eV": {"r²SCAN+rVV10": -0.15}}, {"quantity": "saddle's energy from the gas", "definition": "The energy of saddle 1 less that of the reactants apart. It's negative where the saddle lies below the gas's level.", "eV": {"r²SCAN+rVV10": 0.53, "CCSD(T) on a cluster": 0.95, "HSE06-D3(BJ)": 0.89, "rev-vdW-DF2": 0.55, "RPBE": 1.43, "ωB97M-V": 0.75}, "agreement": "The slab's 4 methods with dispersion agree on the sign, and span 0.36 eV, or 68% of r²SCAN+rVV10's value. RPBE, without dispersion, has the same sign as r²SCAN+rVV10.", "zero_point_term_to_add_eV": {"r²SCAN+rVV10": 0.0}}, {"quantity": "reverse barrier", "definition": "The energy of saddle 1 less that of intermediate 1. It's the largest such rise on the way back from the path's end. Each method takes its own largest such value, among the sound states that it calculated, so in RPBE it's from the path's end to saddle 1.", "eV": {"r²SCAN+rVV10": 1.73, "CCSD(T) on a cluster": 2.02, "HSE06-D3(BJ)": 1.78, "rev-vdW-DF2": 1.56, "RPBE": 1.77, "ωB97M-V": 1.95}, "agreement": "The slab's 4 methods with dispersion span 0.39 eV, or 23% of r²SCAN+rVV10's value.", "zero_point_term_to_add_eV": {"r²SCAN+rVV10": -0.09}}, {"quantity": "adsorption energy", "definition": "The energy of the path's start less that of the reactants apart. It's negative where the gas binds, before it reacts. Only places near the reacting sites were searched.", "eV": {"r²SCAN+rVV10": -0.79, "CCSD(T) on a cluster": -0.7, "HSE06-D3(BJ)": -0.69, "rev-vdW-DF2": -0.7, "RPBE": -0.21, "ωB97M-V": -0.74}, "agreement": "The slab's 4 methods with dispersion agree on the sign, and span 0.10 eV, or 13% of r²SCAN+rVV10's value. RPBE, without dispersion, has the same sign as r²SCAN+rVV10.", "zero_point_term_to_add_eV": {"r²SCAN+rVV10": 0.15}}, {"quantity": "reaction energy", "definition": "The energy of the products apart less that of the reactants apart. It's negative where the step releases energy. The surface after was relaxed from this path's end, and may not be in its lowest form.", "eV": {"r²SCAN+rVV10": -0.87, "CCSD(T) on a cluster": -0.79, "HSE06-D3(BJ)": -0.64, "rev-vdW-DF2": -0.74, "RPBE": -0.33, "ωB97M-V": -0.89}, "agreement": "The slab's 4 methods with dispersion agree on the sign, and span 0.25 eV, or 29% of r²SCAN+rVV10's value. RPBE, without dispersion, has the same sign as r²SCAN+rVV10.", "zero_point_term_to_add_eV": {"r²SCAN+rVV10": 0.02}}, {"quantity": "reaction energy before anything leaves", "definition": "The energy of the path's end less that of the reactants apart.", "eV": {"r²SCAN+rVV10": -1.17, "CCSD(T) on a cluster": -1.02, "HSE06-D3(BJ)": -0.88, "rev-vdW-DF2": -0.99, "RPBE": -0.35, "ωB97M-V": -1.17}, "agreement": "The slab's 4 methods with dispersion agree on the sign, and span 0.29 eV, or 25% of r²SCAN+rVV10's value. RPBE, without dispersion, has the same sign as r²SCAN+rVV10.", "zero_point_term_to_add_eV": {"r²SCAN+rVV10": 0.09}}, {"quantity": "desorption energy of what leaves", "definition": "The energy of the products apart less that of the path's end. It includes the surface's relaxation afterwards, and no barrier to it was searched for.", "eV": {"r²SCAN+rVV10": 0.3, "CCSD(T) on a cluster": 0.24, "HSE06-D3(BJ)": 0.24, "rev-vdW-DF2": 0.25, "RPBE": 0.02, "ωB97M-V": 0.28}, "agreement": "The slab's 4 methods with dispersion agree on the sign, and span 0.06 eV, or 20% of r²SCAN+rVV10's value.", "zero_point_term_to_add_eV": {"r²SCAN+rVV10": -0.07}}], "rate_constants": {"about": "log₁₀ of rates in s⁻¹ over one saddle at one site, by harmonic transition-state theory. Each takes its method's energies, and r²SCAN+rVV10's quantum vibrations of the atoms that the zero-point terms cover, with those under 50 cm⁻¹ raised to that. The spread is that of the methods with dispersion. It isn't the whole error, since tunnelling, other paths, anharmonic motion and the other atoms' entropy are left out. None is given where a barrier is too low for the theory, or from a molecule that the method binds by under 3kT. They haven't been checked against measurements, and aren't rates of growth or etching.", "tables": [{"of": "From the path's start over saddle 1. The molecule can desorb instead, so this doesn't rank gases by how readily they react.", "rates": [{"celsius": 25, "log10_per_second": {"r²SCAN+rVV10": -7.6, "CCSD(T) on a cluster": -13.3, "HSE06-D3(BJ)": -11.9, "rev-vdW-DF2": -6.4, "RPBE": null, "ωB97M-V": -10.6}, "spread_in_decades": 6.9}, {"celsius": 250, "log10_per_second": {"r²SCAN+rVV10": 0.8, "CCSD(T) on a cluster": -2.4, "HSE06-D3(BJ)": -1.6, "rev-vdW-DF2": 1.5, "RPBE": null, "ωB97M-V": -0.8}, "spread_in_decades": 3.9}, {"celsius": 600, "log10_per_second": {"r²SCAN+rVV10": 5.3, "CCSD(T) on a cluster": 3.4, "HSE06-D3(BJ)": 3.9, "rev-vdW-DF2": 5.8, "RPBE": null, "ωB97M-V": 4.3}, "spread_in_decades": 2.4}]}, {"of": "Backwards from intermediate 1 over saddle 1. The molecule can desorb instead, so this doesn't rank gases by how readily they react.", "rates": [{"celsius": 25, "log10_per_second": {"r²SCAN+rVV10": -15.3, "CCSD(T) on a cluster": -20.3, "HSE06-D3(BJ)": -16.3, "rev-vdW-DF2": -12.5, "RPBE": null, "ωB97M-V": -19.1}, "spread_in_decades": 7.8}, {"celsius": 250, "log10_per_second": {"r²SCAN+rVV10": -3.3, "CCSD(T) on a cluster": -6.2, "HSE06-D3(BJ)": -3.9, "rev-vdW-DF2": -1.7, "RPBE": null, "ωB97M-V": -5.5}, "spread_in_decades": 4.5}, {"celsius": 600, "log10_per_second": {"r²SCAN+rVV10": 3.0, "CCSD(T) on a cluster": null, "HSE06-D3(BJ)": null, "rev-vdW-DF2": null, "RPBE": null, "ωB97M-V": 1.7}}]}]}, "notes": ["A separate search over sites and conformers found no product of this equation alone that lies more than 0.05 eV below this path's."], "states": {"about": "All of these are r²SCAN+rVV10's, unless a key names another method. An atom's number is its place in the cell, and a bonded neighbour is any atom within about 1.3 times the sum of the covalent radii, which at a saddle can be a mere contact. Energies count from the surface before the step, with any arriving gas far away. An imaginary wavenumber is from DFT's curvature along a direction that the optimiser's model gave, so its size is a lower limit. Stiff vibrations are the harmonic ones above 1300 cm⁻¹, of the atoms around the reacting bonds alone. Bader's charges are left out where their basins were doubtful, and on a slab with covalent bonds between like atoms, where their signs can mislead. Löwdin's are on another scale, and are too positive by the electrons that their orbitals miss, as their mean shows. A slab's gap and edges are those of the whole thin slab at its k-points, surface states and underside included, so they aren't the material's own. Those points omit Γ, so they can overstate even the slab's gap, and serve only to compare states. Where a molecule has no bound empty level, its LUMO is a state of its box. The dipole is the whole cell's, and is positive where its positive end is on top.", "in_order": [{"state": "the surface before the step", "is": "a minimum", "lengths_Å": {"Si49–Si48": 2.35}, "stiff_vibrations_per_cm": [2159, 2165], "bonded_neighbours_Å": {"Si48": "Si36 2.35, Si49 2.35, Si56 2.36, Si33 2.38", "Si49": "F80 1.61, Si48 2.35, Si41 2.35, Si52 2.41"}, "loewdin_charges_e": {"Si48": -0.02, "Si49": 0.7, "mean of all atoms": 0.04}, "gap_eV": {"r²SCAN+rVV10": 1.65, "HSE06-D3(BJ)": 2.08}, "band_edges_from_the_vacuum_eV": {"r²SCAN+rVV10": {"highest_filled": -5.43, "lowest_empty": -3.78}, "HSE06-D3(BJ)": {"highest_filled": -5.68, "lowest_empty": -3.6}}, "dipole_e_Å": -0.09}, {"state": "the first arriving gas", "is": "a molecule of HF", "lengths_Å": {"F81–H82": 0.92}, "stiff_vibrations_per_cm": [4095], "bonded_neighbours_Å": {"F81": "H82 0.92", "H82": "F81 0.92"}, "loewdin_charges_e": {"F81": -0.46, "H82": 0.53, "mean of all atoms": 0.04}, "homo_lumo_gap_eV": {"r²SCAN+rVV10": 9.73, "HSE06-D3(BJ)": 10.74}}, {"state": "the second arriving gas", "is": "a molecule of HF", "lengths_Å": {"F83–H84": 0.92}, "stiff_vibrations_per_cm": [4095], "bonded_neighbours_Å": {"F83": "H84 0.92", "H84": "F83 0.92"}, "loewdin_charges_e": {"F83": -0.46, "H84": 0.53, "mean of all atoms": 0.04}, "homo_lumo_gap_eV": {"r²SCAN+rVV10": 9.73, "HSE06-D3(BJ)": 10.74}}, {"state": "the path's start", "is": "a minimum", "energy_eV": -0.79, "lengths_Å": {"Si49–F81": 3.7, "F83–H82": 1.62, "Si48–H84": 4.43, "F81–H82": 0.94, "F83–H84": 0.94, "Si49–Si48": 2.35}, "stiff_vibrations_per_cm": [2157, 2159, 3537, 3672], "bonded_neighbours_Å": {"Si48": "Si49 2.35, Si56 2.35, Si36 2.35, Si33 2.37", "Si49": "F80 1.66, Si48 2.35, Si41 2.35, Si52 2.40", "F81": "H82 0.94", "H82": "F81 0.94", "F83": "H84 0.94", "H84": "F83 0.94"}, "loewdin_charges_e": {"Si48": -0.02, "Si49": 0.64, "F81": -0.48, "H82": 0.49, "F83": -0.44, "H84": 0.5, "mean of all atoms": 0.04}, "gap_eV": {"r²SCAN+rVV10": 1.64, "HSE06-D3(BJ)": 2.07}, "dipole_e_Å": -0.06}, {"state": "saddle 1", "is": "a saddle", "energy_eV": 0.53, "lengths_Å": {"Si49–F81": 3.43, "F83–H82": 1.4, "Si48–H84": 1.66, "F81–H82": 0.99, "F83–H84": 1.52, "Si49–Si48": 2.7}, "angles_deg": {"H82–F81–Si49": 53, "Si48–Si49–F81": 110, "F81–H82–F83": 170, "H84–F83–H82": 122, "F83–H84–Si48": 143, "Si49–Si48–H84": 38}, "imaginary_wavenumber_per_cm": 512, "stiff_vibrations_per_cm": [1473, 2166, 2179, 2751], "bonded_neighbours_Å": {"Si48": "H84 1.66, Si56 2.35, Si36 2.35, Si33 2.38, Si49 2.70", "Si49": "F80 1.60, H84 1.73, Si41 2.34, Si52 2.40, Si48 2.70", "F81": "H82 0.99", "H82": "F81 0.99", "F83": "none", "H84": "Si48 1.66, Si49 1.73"}, "loewdin_charges_e": {"Si48": 0.14, "Si49": 0.86, "F81": -0.51, "H82": 0.46, "F83": -0.57, "H84": 0.12, "mean of all atoms": 0.04}, "gap_eV": {"r²SCAN+rVV10": 1.67, "HSE06-D3(BJ)": 2.11}, "dipole_e_Å": -0.29}, {"state": "intermediate 1", "is": "a minimum", "energy_eV": -1.2, "lengths_Å": {"Si49–F81": 3.22, "F83–H82": 1.84, "Si48–H84": 1.49, "F81–H82": 0.93, "F83–H84": 2.26, "Si49–Si48": 3.54}, "stiff_vibrations_per_cm": [2137, 2159, 2172, 3862], "bonded_neighbours_Å": {"Si48": "H84 1.49, Si36 2.33, Si56 2.35, Si33 2.35", "Si49": "F80 1.62, F83 1.63, Si52 2.38, Si41 2.39", "F81": "H82 0.93", "H82": "F81 0.93", "F83": "Si49 1.63", "H84": "Si48 1.49"}, "loewdin_charges_e": {"Si48": 0.15, "Si49": 1.16, "F81": -0.46, "H82": 0.5, "F83": -0.47, "H84": -0.1, "mean of all atoms": 0.04}, "gap_eV": {"r²SCAN+rVV10": 1.77, "HSE06-D3(BJ)": 2.2}, "dipole_e_Å": -0.13, "other_bonds_since_the_reactants": "Si49–F83 formed"}, {"state": "saddle 2", "is": "a saddle", "energy_eV": -0.13, "lengths_Å": {"Si49–F81": 1.91, "F83–H82": 1.14, "Si48–H84": 1.52, "F81–H82": 1.17, "F83–H84": 2.47, "Si49–Si48": 3.35}, "angles_deg": {"H82–F81–Si49": 77, "Si48–Si49–F81": 81, "F81–H82–F83": 137, "H84–F83–H82": 73, "F83–H84–Si48": 116, "Si49–Si48–H84": 13}, "imaginary_wavenumber_per_cm": 526, "stiff_vibrations_per_cm": [1834, 2000, 2154, 2177], "bonded_neighbours_Å": {"Si48": "H84 1.52, Si36 2.33, Si56 2.34, Si33 2.35", "Si49": "F80 1.61, F81 1.91, F83 1.93, H84 1.90, Si41 2.41, Si52 2.43", "F81": "H82 1.17, Si49 1.91", "H82": "F83 1.14, F81 1.17", "F83": "H82 1.14, Si49 1.93", "H84": "Si48 1.52, Si49 1.90"}, "loewdin_charges_e": {"Si48": 0.19, "Si49": 1.16, "F81": -0.45, "H82": 0.47, "F83": -0.44, "H84": -0.12, "mean of all atoms": 0.04}, "gap_eV": {"r²SCAN+rVV10": 1.7, "HSE06-D3(BJ)": 2.15}, "dipole_e_Å": -0.13}, {"state": "the path's end", "is": "a minimum", "energy_eV": -1.17, "lengths_Å": {"Si49–F81": 1.63, "F83–H82": 0.93, "Si48–H84": 1.49, "F81–H82": 1.75, "F83–H84": 3.93, "Si49–Si48": 3.54}, "stiff_vibrations_per_cm": [2130, 2172, 2182, 3841], "bonded_neighbours_Å": {"Si48": "H84 1.49, Si36 2.33, Si33 2.35, Si56 2.35", "Si49": "F80 1.61, F81 1.63, Si52 2.38, Si41 2.40", "F81": "Si49 1.63", "H82": "F83 0.93", "F83": "H82 0.93", "H84": "Si48 1.49"}, "loewdin_charges_e": {"Si48": 0.15, "Si49": 1.16, "F81": -0.47, "H82": 0.49, "F83": -0.47, "H84": -0.1, "mean of all atoms": 0.04}, "gap_eV": {"r²SCAN+rVV10": 1.77, "HSE06-D3(BJ)": 2.21}, "dipole_e_Å": -0.25}, {"state": "the surface after the step", "is": "a minimum", "lengths_Å": {"Si49–F81": 1.6, "Si48–H84": 1.49, "Si49–Si48": 3.54}, "stiff_vibrations_per_cm": [2153, 2156, 2177], "bonded_neighbours_Å": {"Si48": "H84 1.49, Si36 2.33, Si33 2.34, Si56 2.35", "Si49": "F81 1.60, F80 1.61, Si52 2.39, Si41 2.41", "F81": "Si49 1.60", "H84": "Si48 1.49"}, "loewdin_charges_e": {"Si48": 0.15, "Si49": 1.2, "F81": -0.47, "H84": -0.09, "mean of all atoms": 0.04}, "gap_eV": {"r²SCAN+rVV10": 1.77, "HSE06-D3(BJ)": 2.21}, "band_edges_from_the_vacuum_eV": {"r²SCAN+rVV10": {"highest_filled": -5.58, "lowest_empty": -3.81}, "HSE06-D3(BJ)": {"highest_filled": -5.85, "lowest_empty": -3.64}}, "dipole_e_Å": -0.18}, {"state": "the leaving gas", "is": "a molecule of HF", "lengths_Å": {"F83–H82": 0.92}, "stiff_vibrations_per_cm": [4094], "bonded_neighbours_Å": {"H82": "F83 0.92", "F83": "H82 0.92"}, "loewdin_charges_e": {"H82": 0.53, "F83": -0.46, "mean of all atoms": 0.04}, "homo_lumo_gap_eV": {"r²SCAN+rVV10": 9.73, "HSE06-D3(BJ)": 10.74}}]}, "structures": {"about": "Positions in Å of the reacting groups and the atoms that hold them, with the vacuum along +z. The minima and saddles are r²SCAN+rVV10's. The slab is periodic in its plane, so two bonded atoms may be printed a cell apart.", "the path's start": "Si33 0.00 5.45 12.47; Si36 2.73 2.71 12.23; Si41 4.16 6.74 13.75; Si48 1.42 4.00 13.71; Si49 3.25 4.88 14.88; Si52 4.96 3.19 14.92; Si56 0.50 2.21 14.94; F80 2.84 5.18 16.46; F81 2.83 8.34 16.13; H82 2.41 7.96 16.88; F83 1.81 6.92 17.97; H84 2.14 6.16 17.51", "saddle 1": "Si33 -0.04 5.45 12.46; Si36 2.77 2.72 12.24; Si41 4.20 6.76 13.73; Si48 1.34 3.92 13.67; Si49 3.44 4.96 15.01; Si52 4.99 3.13 14.90; Si56 0.49 2.17 14.98; F80 3.20 5.17 16.57; F81 2.78 8.17 15.98; H82 2.13 7.47 15.75; F83 1.27 6.52 15.20; H84 1.78 5.21 14.62", "saddle 2": "Si33 -0.05 5.46 12.43; Si36 2.74 2.71 12.21; Si41 4.20 6.73 13.81; Si48 1.30 3.92 13.59; Si49 3.73 5.14 15.56; Si52 5.03 3.17 14.99; Si56 0.48 2.19 14.95; F80 4.65 5.62 16.79; F81 2.27 6.16 16.24; H82 2.12 5.13 16.76; F83 2.61 4.10 16.74; H84 2.28 4.77 14.38", "the path's end": "Si33 -0.06 5.44 12.41; Si36 2.73 2.71 12.22; Si41 4.22 6.75 13.86; Si48 1.32 3.95 13.59; Si49 3.99 5.12 15.60; Si52 5.09 3.09 15.02; Si56 0.50 2.22 14.95; F80 5.02 5.62 16.74; F81 2.65 5.06 16.53; H82 2.53 3.52 17.36; F83 2.71 2.61 17.49; H84 2.25 4.87 14.31"}, "run_times": ["r²SCAN+rVV10 relaxation, with the learned potential PET-MAD choosing the steps, 10 runs (80 to 84 atoms): 25 to 211 s each on 16 vCPUs (AMD EPYC, Intel Xeon).", "r²SCAN+rVV10 single point, with a search for lower electronic states, 15 runs (80 to 84 atoms): 44 to 90 s each on 16 vCPUs (AMD EPYC, Intel Xeon).", "search for the step's paths with the learned potential PET-MAD and D3(BJ) (84 atoms): 2,192 s on 16 vCPUs (AMD EPYC).", "starts for a second search with the learned potential PET-MAD and D3(BJ) (84 atoms): 228 s on 8 vCPUs (AMD EPYC).", "searches for saddles and their ends with a learned potential, and not DFT (84 atoms): 78 s on one shared H100.", "single points on a second search's paths with the learned potential PET-MAD and D3(BJ) (84 atoms): 75 s on 4 vCPUs (AMD EPYC).", "r²SCAN+rVV10 relaxation of a molecule in the DFT code, with the learned potential PET-MAD choosing the steps, 2 runs (2 atoms): 11 to 31 s each on 8 vCPUs (AMD EPYC, Intel Xeon).", "r²SCAN+rVV10 single point of a molecule in the DFT code, with a search for lower electronic states, 2 runs (2 atoms): 17 to 24 s each on 8 vCPUs (AMD EPYC).", "r²SCAN+rVV10 search for saddles and their ends in the DFT code, with the learned potential PET-MAD choosing the steps (84 atoms): 1,100 s on 16 vCPUs (Intel Xeon).", "search for the lowest product with the learned potential PET-MAD and D3(BJ), 2 runs (82 to 84 atoms): 150 to 255 s each on 16 vCPUs (AMD EPYC).", "first guesses at the step's saddles with the learned potential PET-MAD and D3(BJ) (82 atoms): 177 s on 16 vCPUs (Intel Xeon).", "relaxations with a learned potential, and not DFT (82 atoms): 23 s on one shared H100.", "checks of the proposed structures with the learned potential PET-MAD and D3(BJ) (82 atoms): 15 s on 8 vCPUs (AMD EPYC).", "rev-vdW-DF2 single point of a molecule in the DFT code, with a search for lower electronic states, 2 runs (2 atoms): 9 to 21 s each on 8 vCPUs (AMD EPYC).", "RPBE single point of a molecule in the DFT code, with a search for lower electronic states, 2 runs (2 atoms): 6 to 12 s each on 8 vCPUs (AMD EPYC).", "HSE06-D3(BJ) single point of a molecule in the DFT code, with a search for lower electronic states, 2 runs (2 atoms): 12 s each on 8 vCPUs (AMD EPYC).", "ωB97M-V single point of a molecule in the DFT code, with a search for lower electronic states, 2 runs (2 atoms): 30 to 58 s each on 8 vCPUs (AMD EPYC).", "rev-vdW-DF2 single point, with a search for lower electronic states (80 atoms): 32 s on 16 vCPUs (AMD EPYC).", "RPBE single point, with a search for lower electronic states (80 atoms): 26 s on 16 vCPUs (AMD EPYC).", "HSE06-D3(BJ) single point, with a search for lower electronic states (80 atoms): 17 s on one H200.", "ωB97M-V single point, with a search for lower electronic states (80 atoms): 32 s on one H200.", "rev-vdW-DF2 single points on 6 structures in the DFT code, with a search for lower electronic states (84 atoms): 337 s on 16 vCPUs (AMD EPYC).", "RPBE single points on 6 structures in the DFT code, with a search for lower electronic states (84 atoms): 221 s on 16 vCPUs (AMD EPYC).", "HSE06-D3(BJ) single points on 6 structures in the DFT code, with a search for lower electronic states (84 atoms): 74 s on one H200.", "ωB97M-V single points on 6 structures in the DFT code, with a search for lower electronic states (84 atoms): 200 s on one H200.", "r²SCAN+rVV10 force constants by finite differences in the DFT code, 7 runs (80 to 84 atoms): 518 to 2,305 s each on 16 vCPUs (AMD EPYC, Intel Xeon).", "r²SCAN+rVV10 force constants by finite differences in the DFT code, 2 runs (2 atoms): 25 to 53 s each on 8 vCPUs (AMD EPYC).", "single points of a molecule or a capped cluster in HSE06-D3(BJ), ωB97M-V, r²SCAN+rVV10, in a triple-zeta basis, in the DFT code, 9 runs (2 to 29 atoms): 3 to 68 s each on 8 vCPUs (AMD EPYC).", "CCSD(T) of a molecule or a capped cluster in a triple-zeta basis, with MP2 in a quadruple-zeta one, in the DFT code, 7 runs (25 to 29 atoms): 169 to 374 s each on 32 vCPUs (AMD EPYC, Intel Xeon).", "CCSD(T) of a molecule or a capped cluster in a triple-zeta basis, with MP2 in a quadruple-zeta one, in the DFT code, 2 runs (2 atoms): 4 to 7 s each on 8 vCPUs (AMD EPYC)."]}